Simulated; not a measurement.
{"formula": "Fr2AsOF5", "space_group": "I4mm", "property": "refractive index and optical absorption", "method": {"name": "r²SCAN by independent particles, moved to HSE06's gap, without excitons, local fields, phonons or spin–orbit coupling", "program": "dft", "known_error": "In our tests on 54 crystals with direct gaps over 1.2 eV, it missed the refractive index measured below the gap by 3% on average, while Abbe numbers were about a quarter too high, and absorption near the edge was often only half the measured."}, "notes": ["The remaining notes are on the crystal's structure and ground state.", "Nearly all the compounds of Fr from which the hull is built are copies of like elements' compounds, so a missing competing phase is likelier than usual.", "The gap of a halide in r²SCAN is typically 25 to 35% too narrow, by our tests."], "structure": {"cell": {"a": 6.388, "c": 9.645}, "sites": [["Fr", "4b", 0, 0.5, 0], ["As", "2a", 0, 0, 0.2357], ["O", "2a", 0, 0, 0.0638], ["F", "2a", 0, 0, 0.4241], ["F", "8c", 0.1987, 0.1987, 0.2577]], "relaxed_in": "r²SCAN", "starting_structure": "a guess, made by putting other elements into another crystal's structure, with its cell estimated from like compounds, by learned potentials and a fit to DFT's volumes"}, "values": {"refractive_index_at_long_wavelengths": 1.51, "electronic_permittivity": 2.28, "refractive_index_at_589_nm": 1.52, "refractive_index_at_589_nm_by_polarisation": {"across c": 1.52, "along c": 1.53}, "birefringence_at_long_wavelengths": 0.016, "birefringence_at_589_nm": 0.016, "abbe_number": 72, "onset_of_direct_absorption_at_1_per_μm_eV": 5.32, "onset_above_band_gap_eV": 0.18, "onset_of_direct_absorption_at_10_per_μm_eV": 8.0, "direct_absorption_at_589_nm_per_μm": 0, "efficiency_of_an_ideal_solar_cell_0.5_μm_thick_by_direct_absorption_percent": 0.0}, "ground_state": {"method": "r²SCAN", "program": "dft", "energy_above_hull_meV_per_atom": 0, "magnetic_order": "none"}, "notes_on_the_results": {"notes": ["Every transition is moved up by 1.16 eV, which makes the least direct gap 5.24 eV, as in HSE06. The band gap in HSE06 is 5.14 eV, and without phonons nothing is absorbed between the two.", "The transition across r²SCAN's least direct gap, at Γ, is weak: its Kane energy 2|p|²/m is 0.55 eV, as a mean over polarisations (0.83 across c and 0.00 along c). That is summed over the 2 transitions within about 0.03 eV of the lowest. The first transition at that point whose mean Kane energy is 1 eV or more lies 2.11 eV higher.", "Some polarisation reaches 1 per μm at 5.28 eV, and each has done so by 7.35 eV. But they don't all reach it at once until 7.86 eV. By axis, it is first reached at 5.28 eV across c and 7.35 eV along c.", "Up to 12 eV, the mean ε₂, smoothed by 0.1 eV, has peaks of 0.23 at 6.1 eV, 1.2 at 8.3 eV, 0.81 at 9.3 eV and 2.2 at 11.8 eV.", "Spin–orbit coupling, which is left out, narrows the band gap by 0.06 eV, but hardly changes the least direct one.", "The onsets share the error of HSE06's gap. In our tests on crystals other than halides to which it gave 4 to 6 eV, HSE06 missed 14 measured band gaps by 0.4 eV on average, nearly always too narrow, and 28 edges of absorption by as much, either way."]}, "run_times": {"this_property": ["HSE06 single point with band energies (9 atoms, 3×3×3 k-mesh, bands at 4 k-points): 19 s on 16 vCPUs (Intel Xeon).", "r²SCAN single point with independent-particle optics, 2 runs (9 atoms, 72 k-points): 11 s (1 k-point for the optics, 20 empty bands) and 1.8 min (38 empty bands, k·p interpolation between the k-points) on 4 vCPUs (Intel Xeon).", "Together these used 13 vCPU-minutes."]}}